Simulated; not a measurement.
{"formula": "ZrNb3(PO4)6", "space_group": "R3", "property": "dielectric response", "method": {"name": "PBEsol+U (U = 3.5 eV on Nb) perturbation theory, at 0 K, in its magnetic order", "program": "dft", "known_error": "In our tests of PBEsol on magnetic insulators, nearly all with a U, the electronic permittivity was typically 17% above the measured one (17 crystals, whose mean errors ran from 5 to 40%), and the static one typically 15% off, mostly too high, and at worst by about 43% (19, many measured at room temperature), but no tested crystal had a moment on a 4d or 5d metal."}, "notes": ["The indices and the reflectance, at normal incidence, hold well below the gap and above the vibrations, and the polarisability is by Clausius and Mossotti's relation. A single permittivity is a mean over directions, and the single index and the reflectance follow from the mean electronic permittivity. The principal indices are listed lowest first, and the birefringence is their spread.", "Tensors have x along a and y in the plane of a and b, and a Born tensor is that of the atom at its site's listed position, with a row for each direction of the field. An element's sites are numbered in the structure's order.", "The listed frequencies are harmonic, at Γ and transverse, with each degenerate set given once, and a negative one is imaginary. Stability away from Γ wasn't calculated.", "The remaining notes are on the crystal's structure and ground state.", "r²SCAN can choose the wrong magnetic order, or give one to a crystal that really has none."], "caution": "Some of these results are doubtful; see the notes after them.", "values": {"static_permittivity": null, "electronic_permittivity": 3.46, "ionic_permittivity": null, "refractive_index": 1.86, "principal_refractive_indices": [1.842, 1.868, 1.868], "birefringence": 0.027, "reflectance_below_the_gap": 0.09, "electronic_polarisability_Å3_per_formula_unit": 53.8, "static_permittivity_tensor": null, "electronic_permittivity_tensor": [[3.49, 0, 0], [0, 3.49, 0], [0, 0, 3.39]], "born_charges_e": [{"site": "Zr", "mean": 5.95, "tensor": [[5.98, -0.46, 0], [0.46, 5.98, 0], [0, 0, 5.89]]}, {"site": "Nb1", "mean": 7.02, "tensor": [[7.25, 0.07, 0], [-0.07, 7.25, 0], [0, 0, 6.57]]}, {"site": "Nb2", "mean": 7.14, "tensor": [[7.32, 0.26, 0], [-0.26, 7.32, 0], [0, 0, 6.79]]}, {"site": "Nb3", "mean": 5.83, "tensor": [[5.9, -0.33, 0], [0.33, 5.9, 0], [0, 0, 5.71]]}, {"site": "P1", "mean": 4.94, "tensor": [[5.08, 0.59, -0.28], [0.08, 5.36, 0.61], [-1.43, 0.77, 4.38]]}, {"site": "P2", "mean": 4.69, "tensor": [[5.06, -0.19, -0.41], [-0.28, 4.66, -0.22], [0.12, -1.47, 4.36]]}, {"site": "O1", "mean": -2.27, "tensor": [[-1.48, 0.72, -0.88], [0.91, -2.79, 1.88], [-0.84, 1.18, -2.54]]}, {"site": "O2", "mean": -2.41, "tensor": [[-2.45, 1.72, -0.9], [1.58, -3.0, 1.15], [-1.02, 1.47, -1.79]]}, {"site": "O3", "mean": -2.16, "tensor": [[-1.59, 0.63, 0.63], [0.66, -2.35, -1.22], [0.53, -1.25, -2.53]]}, {"site": "O4", "mean": -2.51, "tensor": [[-1.8, 0.9, 0.47], [1.23, -4.03, -1.62], [0.82, -1.62, -1.68]]}, {"site": "O5", "mean": -2.49, "tensor": [[-1.57, -1.2, -0.64], [-1.14, -4.06, -1.33], [-0.85, -1.7, -1.83]]}, {"site": "O6", "mean": -2.26, "tensor": [[-3.91, 0.35, -1.12], [0.31, -1.21, 0.15], [-1.57, 0.06, -1.67]]}, {"site": "O7", "mean": -2.29, "tensor": [[-1.65, -1.04, -1.0], [-0.91, -2.69, -1.7], [-0.62, -1.43, -2.53]]}, {"site": "O8", "mean": -1.9, "tensor": [[-2.08, 0.01, -1.15], [-0.25, -1.12, -0.19], [-1.31, 0.14, -2.49]]}], "infrared_active_frequencies_cm-1": [-273, 58, 72, 112, 115, 128, 137, 138, 139, 145, 158, 160, 170, 172, 197, 200, 207, 240, 244, 246, 258, 268, 284, 289, 295, 301, 310, 314, 334, 352, 358, 389, 394, 395, 416, 417, 420, 427, 528, 537, 543, 549, 556, 559, 574, 574, 596, 607, 633, 640, 866, 913, 921, 925, 977, 985, 1017, 1051, 1053, 1056, 1059, 1066, 1087, 1178, 1201, 1228], "permittivity_that_each_adds": null, "other_optical_frequencies_cm-1": [], "highest_polar_longitudinal_frequency_cm-1": 1235}, "structure": {"cell": {"a": 8.784, "c": 22.283}, "sites": [["Zr", "3a", 0, 0, 0.0003], ["Nb", "3a", 0, 0, 0.2186], ["Nb", "3a", 0, 0, 0.502], ["Nb", "3a", 0, 0, 0.7189], ["P", "9b", 0.0492, 0.3834, 0.7769], ["P", "9b", 0.0566, 0.6747, 0.2776], ["O", "9b", 0.0066, 0.8222, 0.5547], ["O", "9b", 0.0257, 0.8314, 0.2683], ["O", "9b", 0.0431, 0.2083, 0.056], ["O", "9b", 0.042, 0.2075, 0.7691], ["O", "9b", 0.154, 0.4728, 0.1207], ["O", "9b", 0.1596, 0.7072, 0.6172], ["O", "9b", 0.1606, 0.4748, 0.833], ["O", "9b", 0.1706, 0.7117, 0.3332]], "relaxed_in": "r²SCAN", "starting_structure": "a guess, made by putting other elements into another crystal's structure, and relaxing or resizing it with learned potentials"}, "ground_state": {"method": "r²SCAN", "program": "dft", "energy_above_hull_meV_per_atom": 0, "magnetic_order": "ferromagnetic"}, "notes_on_the_results": {"notes": ["In r²SCAN the gap is under 0.3 eV, so the crystal was relaxed again in PBEsol+U, with a U of 3.5 eV on Nb. These results are for that crystal, and the structure that is given is the one from which it began. The new cell is 0.8% larger, and its gap on the k-mesh is 1.25 eV.", "The least direct gap is only 1.26 eV in PBEsol+U, whose gaps are usually too narrow, so the electronic permittivity and the figures that grow with it may be too large. In our tests r²SCAN's ε∞ was 7% above measurement in GaAs, but 29% in Cu₂O, whose band edge has d states.", "The static permittivity is too unsure to count as a result. A vibration at Γ is imaginary, at 273i cm⁻¹, so in PBEsol+U the crystal would distort, unless zero-point motion or heat holds it. The ions' response holds only at a minimum. From the electrons and the real vibrations alone, the static permittivity would be 10.9 in the plane of a and b and 10.1 along c, with a mean of 10.6. That leaves out a polar vibration that came out imaginary or at zero, so a real crystal's value may be far higher for a field along that vibration's dipole.", "The lowest optical vibration's kinetic energy is 94% O, and the highest one's 66% O and 34% P.", "By site, the lowest vibration's kinetic energy is 55% O4 and 19% O8.", "With so narrow a gap the electronic permittivity can be far off.", "The remaining notes are on the crystal's structure and ground state.", "Without a U, the gap in r²SCAN of a compound with moments on an open d shell can be several times too narrow."]}, "run_times": {"this_property": ["PBEsol+U single point, 2 runs (34 atoms, 25 k-points, spin-polarised): 40 to 43 s each on 4 vCPUs (Intel Xeon).", "PBEsol+U single point (34 atoms, 98 k-points, spin-polarised): 72 s on 16 vCPUs (Intel Xeon).", "PBEsol+U search for the lowest filling of the orbitals (34 atoms, 9 k-points, spin-polarised, light settings): 4.2 min on 4 vCPUs (Intel Xeon).", "PBEsol+U relaxation (34 atoms, 50 k-points, spin-polarised, 9 steps): 71 s on 16 vCPUs (Intel Xeon).", "PBEsol+U single point with band energies, 3 runs (34 atoms, 98 k-points, spin-polarised): from 43 s (bands at 45 k-points) to 90 s (bands at 35 k-points) on 16 vCPUs, summing to 3.1 min.", "PBEsol+U DFPT Γ-point phonons, permittivity and Born charges with their ground state (34 atoms, 4×4×4 k-mesh, 4×4×4 k-mesh for the field's response in a reduced basis, spin-polarised): 94 min on 32 vCPUs (Intel Xeon).", "Together these used 52 vCPU-hours."]}}